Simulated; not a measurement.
{"formula": "Ba8Pd2Pt3", "space_group": "C2/m", "property": "electric field gradients and quadrupole couplings", "method": {"name": "r²SCAN", "program": "our DFT code", "known_error": "These runs use's own PAW data, which differ from the ground state's."}, "notes": ["The gradients are for atoms at rest. Vzz is the tensor's principal value of largest size. A coupling is the size of eQVzz/h, for the isotope's tabulated quadrupole moment Q (Stone, IAEA, INDC(NDS)-0833, 2021). A site's number counts its element's sites in the structure's order.", "Spin–orbit coupling is left out, which can move the gradients at and beside Pt. In our tests it moved some heavy elements' by next to nothing, and Bi's in Bi₂Se₃ by over half."], "caution": "Some of these results are doubtful; see the notes after them.", "values": {"sites": {"Ba1": {"Vzz_1e21_V_per_m2": -2.62, "asymmetry": 0.51, "isotope": "137Ba", "quadrupole_coupling_size_MHz": 14.9, "highest_NQR_line_MHz": 7.78}, "Ba2": {"Vzz_1e21_V_per_m2": 6.34, "asymmetry": 0.91, "isotope": "137Ba", "quadrupole_coupling_size_MHz": 36.2, "highest_NQR_line_MHz": 20.4}, "Ba3": {"Vzz_1e21_V_per_m2": 5.69, "asymmetry": 0.59, "isotope": "137Ba", "quadrupole_coupling_size_MHz": 32.4, "highest_NQR_line_MHz": 17.1}, "Pd": {"Vzz_1e21_V_per_m2": 1.82, "asymmetry": 0.79, "isotope": "105Pd", "quadrupole_coupling_size_MHz": 29.0, "highest_NQR_line_MHz": 7.94}, "Pt1": {"Vzz_1e21_V_per_m2": 7.33, "asymmetry": 0.05, "Vzz_axis": "along c"}, "Pt2": {"Vzz_1e21_V_per_m2": 6.94, "asymmetry": 0.5, "Vzz_axis": "along b"}}}, "structure": {"cell": {"a": 14.927, "b": 9.152, "c": 7.736, "beta": 89.93}, "sites": [["Ba", "4i", 0.1146, 0, 0.3263], ["Ba", "4i", 0.3871, 0, 0.6661], ["Ba", "8j", 0.1267, 0.2397, 0.8341], ["Pd", "4i", 0.257, 0, 0.9955], ["Pt", "2a", 0, 0, 0], ["Pt", "4h", 0, 0.2519, 0.5]], "relaxed_in": "r²SCAN", "starting_structure": "a calculated one from the Alexandria database"}, "ground_state": {"method": "r²SCAN", "program": "our DFT code", "energy_above_hull_meV_per_atom": 42, "magnetic_order": "none"}, "notes_on_the_results": {"notes": ["By Löwdin's projections in our DFT code, Pt1's d orbitals hold 9.21 electrons, and dxy + dx²−y² − (dxz + dyz)/2 − dz² is 0.00, with z along the axis of Vzz; Pt2's d orbitals hold 9.23 electrons, and dxy + dx²−y² − (dxz + dyz)/2 − dz² is 0.00, with z along the axis of Vzz. These counts move charge from anions to cations, so they compare only between sites with like neighbours, and to about 0.03 electron. A positive imbalance makes Vzz more positive, but uneven p orbitals, which aren't counted, often outweigh it.", "The gradient at Pd, Pt1 and Pt2 is what is left of large parts that cancel. In our repeats of gradients over 0.3 × 10²¹ V/m² that passed our other checks, our DFT code's and VASP's sizes differed by over a quarter at 3 of 36 sites of Pd.", "At Ba1, Ba2, Ba3 and Pd, a coarser mesh of k-points may change the gradient by up to a quarter, or by 0.04 × 10²¹ V/m² where it is small.", "We haven't compared a gradient at Pt1 and Pt2 with measurement, so the known error doesn't cover it.", "Where the asymmetry is near 1, Vzz's sign and axis say little."]}, "run_times": {"this_property": ["Our DFT code, r²SCAN single point with electric field gradients (13 atoms, 360 k-points): 31 s on 16 vCPUs (Intel Xeon).", "Our DFT code, r²SCAN single point with electric field gradients on a coarser k-mesh as a check (13 atoms, 192 k-points): 2.1 min on 4 vCPUs (Intel Xeon).", "Our DFT code, r²SCAN single point (13 atoms, 192 k-points): 28 s on 16 vCPUs (AMD EPYC).", "Together these used 24 vCPU-minutes."]}}